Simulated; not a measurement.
{"formula": "Nb14InSn", "space_group": "Cmmm", "property": "Bader charges", "method": {"name": "r²SCAN, with Bader's analysis of the density", "program": "our DFT code", "known_error": "In our tests on over 100 crystals, our DFT code's and VASP's mean charges of an element differed by 0.01 e in the median, and by about 0.3 e at most, in perchlorates, where our DFT code's match a calculation with all the electrons."}, "notes": ["Sites are numbered by element in the order of the structure's list, and are given only where an element's atoms differ by 0.05 e or more.", "A Bader charge is not an oxidation state: in a salt it's usually smaller, and in an alloy it also counts how the atoms share the space.", "Our own script averages the atoms' charges, and gives any maximum of the density on a bond between two like atoms of a non-metal or metalloid to those atoms.", "Electrons between the atoms, as in an electride, count as an atom's unless the density has a maximum there.", "The values leave out spin–orbit coupling."], "structure": {"cell": {"a": 6.878, "b": 9.279, "c": 9.215}, "sites": [["Nb", "2a", 0, 0, 0], ["Nb", "2b", 0.5, 0, 0], ["Nb", "4e", 0.25, 0.25, 0], ["Nb", "4f", 0.25, 0.25, 0.5], ["Nb", "8n", 0, 0.2493, 0.2566], ["Nb", "8o", 0.2501, 0, 0.2398], ["In", "2c", 0.5, 0, 0.5], ["Sn", "2d", 0, 0, 0.5]], "relaxed_in": "r²SCAN", "starting_structure": "a calculated one from the Alexandria database"}, "values": {"mean_charges_e": {"Nb": 0.11, "In": -0.66, "Sn": -0.89}, "charges_of_unlike_sites_e": {"Nb1": -0.03, "Nb2": -0.05, "Nb3": 0.11, "Nb4": 0.26, "Nb5": 0.1, "Nb6": 0.12}, "mean_basin_volumes_Å3": {"Nb": 17.9, "In": 20.5, "Sn": 22.4}}, "ground_state": {"method": "r²SCAN", "program": "our DFT code", "energy_above_hull_meV_per_atom": 28, "magnetic_order": "none"}, "run_times": {"this_property": ["Our DFT code, r²SCAN single point with Bader charges (16 atoms, 768 k-points): 54 s on 16 vCPUs (Intel Xeon)."]}}